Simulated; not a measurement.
{"formula": "EuHfAs2", "space_group": "R-3m", "property": "band gap", "method": {"name": "HSE06, without phonons or spin–orbit coupling", "program": "dft", "known_error": "In our tests HSE06 closed several narrow gaps, of up to 0.3 eV, and an optical one of 0.75 eV. A zero can also be false where the real crystal has a lower symmetry."}, "notes": ["The run keeps the crystal's symmetry, so it could miss a gap that needs orbitals or charges to order.", "The remaining notes are on the crystal's structure and ground state.", "r²SCAN can make the volume of a compound of divalent Eu 5% too small.", "r²SCAN can choose the wrong magnetic order in a metal."], "caution": "The crystal's structure or ground state is in some doubt; see the notes after the results.", "structure": {"cell": {"a": 3.983, "c": 20.396}, "sites": [["Eu", "3a", 0, 0, 0], ["Hf", "3b", 0, 0, 0.5], ["As", "6c", 0, 0, 0.24]], "relaxed_in": "r²SCAN", "starting_structure": "a calculated one from the Alexandria database"}, "values": {"band_gap_eV": 0.0}, "ground_state": {"method": "r²SCAN", "program": "dft", "energy_above_hull_meV_per_atom": 0, "band_gap_eV": 0.0, "band_gap_with_spin_orbit_eV": 0.0, "magnetic_order": "antiferromagnetic"}, "notes_on_the_results": {"notes": ["The remaining notes are on the crystal's structure and ground state.", "r²SCAN puts europium's filled 4f states too high, which often closes a gap. In that functional the crystal's electrons nearly fill whole bands, so the real one may well be a semiconductor.", "Spin–orbit coupling takes the ground state's density of states at the Fermi level from 0.43 to 0.68 per eV per atom. So large a change may come from a sharp peak, and is then unreliable."]}, "run_times": {"this_property": ["HSE06 single point with band energies, 2 runs (8 atoms, 100 k-points, bands at 8 k-points, spin-polarised): 57 s to 2.3 min each on 16 vCPUs (Intel Xeon).", "PBEsol+U single point, 2 runs (8 atoms, 16 k-points, spin-polarised): 7 to 16 s each on 4 vCPUs (Intel Xeon).", "PBEsol+U search for the lowest filling of the orbitals (8 atoms, 16 k-points, spin-polarised, light settings): 12 s on 4 vCPUs (Intel Xeon).", "Together these used 55 vCPU-minutes."]}}